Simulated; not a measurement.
{"formula": "Na", "space_group": "Im-3m", "property": "sound speeds, the Debye temperature, and rough estimates of the thermal conductivity", "method": {"name": "Christoffel's equation for sound, starting from the crystal as relaxed in BEEF-vdW", "program": "VASP 6.6.1", "run_in": "BEEF-vdW", "by_quantity": ["Debye temperature, longitudinal speed of sound, transverse speed of sound: BEEF-vdW, from the elastic constants"], "in_general": "The elastic constants, from strained cells in the ground state's own method, give the speeds and the Debye temperature. Cahill's model gives the conductivity of a glass, and Slack's formula a rough one for the crystal, with no scattering calculated and the anharmonicity guessed from Poisson's ratio. In our test on 51 measured crystals, with r²SCAN's elastic constants, Slack's was typically off by a factor of 2.6, either way. The ground state's own program gives the stresses. Our own scripts fit the elastic constants to them, and apply the published formulas."}, "structure": {"cell": {"a": 4.195}, "sites": [["Na", "2a", 0, 0, 0]], "relaxed_in": "BEEF-vdW", "starting_structure": "a measured one from the Crystallography Open Database"}, "values": {"longitudinal_sound_speed_of_a_polycrystal_in_km/s": 3.18, "shear_sound_speed_of_a_polycrystal_in_km/s": 1.47, "Debye_mean_of_the_sound_speeds_in_km/s": 1.45, "highest_sound_speed_in_any_direction_in_km/s": 3.82, "lowest_sound_speed_in_any_direction_in_km/s": 0.61, "acoustic_impedance_of_a_polycrystal_in_MRayl": 3.3, "Debye_temperature_from_the_elastic_constants_in_K": 130, "least_lattice_thermal_conductivity_at_300_K_by_Cahill's_model_in_W/(m_K)": 0.3, "lattice_thermal_conductivity_at_300_K_by_Slack's_formula_in_W/(m_K)": null}, "notes_on_the_results": {"notes": ["Sound, from the elastic constants by VASP's BEEF-vdW: in a polycrystal 3.18 km/s lengthwise and 1.47 in shear, from a bulk modulus of 7.5 GPa, a shear modulus of 2.2 GPa and a density of 1.03 g/cm³. Its acoustic impedance is 3.3 MRayl.", "The three waves' speeds in km/s are 2.79, 2.34 and 2.34 along a. Over all directions they range from 0.61 to 3.82.", "Debye temperature: 130 K, from a mean speed of 1.45 km/s, which is over the single crystal's directions and weights the slowest waves most.", "Cahill's model gives 0.30 W/(m K) at 300 K for the conductivity that its lattice would have as a glass, which is roughly the least that it could have.", "In BEEF-vdW it is a metal, whose electrons carry and scatter heat, so Slack's estimate is left out."]}, "run_times": {"this_calculation": ["The learned potential PET-OMat, finite-difference Hessian to precondition DFT's relaxation, 2 runs (1 atom): 1 s each on 4 vCPUs (Intel Xeon).", "VASP, BEEF-vdW relaxation in a fixed cell for the elastic constants, 2 runs (1 atom, 23×23×23 k-mesh, 1 step): 2.5 to 3.1 min each on 4 vCPUs (AMD EPYC).", "Together these used 23 vCPU-minutes."]}}